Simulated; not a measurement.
{"series": "Zn through openings in monolayer 1H-NbS₂", "what_changes": "the opening", "about": "These values are gathered from the members' own records, and the series may have further members that aren't given here. A pair of members is compared in the methods that have both. The methods disagree on it if two put it in opposite orders, each by more than any stated margin, and it's otherwise too close to tell if one is within that margin. Signs are counted likewise. A percentage is null where the mean size is within the margin. Agreement between methods doesn't show that they're right.", "quantities": [{"quantity": "the barrier for one neutral atom to pass through, from where it lands on the upper face (0 where it falls into the opening; a low one can hide a deep trap, as it leaves out the energy to get away), in eV", "methods_and_checks": ["Plane-wave PAW DFT in our DFT code, on a neutral, free-standing sheet. r²SCAN+rVV10 (in TaS₂ and NbS₂, rev-vdW-DF2) relaxed the minima and paths, which the learned potential PET-MAD-S 1.6 proposed, and the other functionals are single points at its structures. The barriers are unchecked, as we found no measured one for a metal's passage through a known opening. Against related measurements, mostly on supported sheets or bulk crystals, r²SCAN+rVV10 missed two of our marks. Taking a top under the free atom's energy plus 0.3 eV as passable, it gave 4 of 5 reported outcomes (3 of them inferred with DFT's help), but not the only one that was blocked, Au at bilayer silica. For K on graphene it gave a binding 46% (0.46 eV) stronger, and a height just over 7% lower, than those on graphite, against marks of 25% and 7%. It met our marks on 6 bond lengths in graphene's holes (1.2% off on average; 4 are EXAFS fits of N-doped carbon powders) and on adatoms' sites and magnetism (5 of 6 right, but not Co's site). The search can miss a lower path or minimum. A second one, with other random starts and twice the effort, moved 5 of 58 random cases' barriers by over 0.1 eV: one down by 0.4 eV (53%), and four up by 8 to 14%. Another learned potential led DFT to a barrier over 0.1 eV lower in 2 of 27 (by 4 to 5%), and to such a deeper minimum in 1 of 28 (by 7% of its binding). Cells about twice as large moved 10 barriers by 0.05 eV on average (1.5% of their mean, but 45% of the smallest), and their binding energies by up to 7%, though the cases that depend most on the k-mesh weren't among them. In 4 cases VASP, on the same structures, differed by up to 0.02 eV in the barrier (at most 8%) and up to 0.13 eV in the binding energy (29% of that one)."], "members": [{"member": "no defect", "rev-vdW-DF2": 3.25, "r²SCAN+rVV10": 3.3, "RPBE": 3.27}, {"member": "one S vacancy in the upper face", "note": "On the way from below the atom meets a trap, out of which it has to climb about 2.9 eV in rev-vdW-DF2, more than the barrier from that side.", "rev-vdW-DF2": 2.81, "r²SCAN+rVV10": 2.69, "RPBE": 2.63}, {"member": "two S vacancies, one in each face and as close as they can be", "rev-vdW-DF2": 1.76, "r²SCAN+rVV10": 1.77, "RPBE": 2.04}], "agreement": {"margin": 0.1, "all methods": {"on_each_member's_sign": {"agree": 3, "disagree": 0}, "on_each_pair's_order": {"agree": 3, "disagree": 0}}, "r²SCAN+rVV10 against rev-vdW-DF2": {"on_each_member's_sign": {"agree": 3, "disagree": 0}, "on_each_pair's_order": {"agree": 3, "disagree": 0}, "mean_difference": -0.02, "mean_absolute_difference_as_percent_of_the_mean_size": 2.3, "mean_absolute_difference_in_changes_between_members_as_percent_of_their_mean_size": 11.4}, "RPBE against rev-vdW-DF2": {"on_each_member's_sign": {"agree": 3, "disagree": 0}, "on_each_pair's_order": {"agree": 3, "disagree": 0}, "mean_difference": 0.04, "mean_absolute_difference_as_percent_of_the_mean_size": 6.1, "mean_absolute_difference_in_changes_between_members_as_percent_of_their_mean_size": 30.9}}}, {"quantity": "the atom's binding energy in the deepest minimum that was found at the opening with the sheet's atoms in their places, from the free atom (positive where it binds), in eV", "methods_and_checks": ["Plane-wave PAW DFT in our DFT code, on a neutral, free-standing sheet. r²SCAN+rVV10 (in TaS₂ and NbS₂, rev-vdW-DF2) relaxed the minima and paths, which the learned potential PET-MAD-S 1.6 proposed, and the other functionals are single points at its structures. The barriers are unchecked, as we found no measured one for a metal's passage through a known opening. Against related measurements, mostly on supported sheets or bulk crystals, r²SCAN+rVV10 missed two of our marks. Taking a top under the free atom's energy plus 0.3 eV as passable, it gave 4 of 5 reported outcomes (3 of them inferred with DFT's help), but not the only one that was blocked, Au at bilayer silica. For K on graphene it gave a binding 46% (0.46 eV) stronger, and a height just over 7% lower, than those on graphite, against marks of 25% and 7%. It met our marks on 6 bond lengths in graphene's holes (1.2% off on average; 4 are EXAFS fits of N-doped carbon powders) and on adatoms' sites and magnetism (5 of 6 right, but not Co's site). The search can miss a lower path or minimum. A second one, with other random starts and twice the effort, moved 5 of 58 random cases' barriers by over 0.1 eV: one down by 0.4 eV (53%), and four up by 8 to 14%. Another learned potential led DFT to a barrier over 0.1 eV lower in 2 of 27 (by 4 to 5%), and to such a deeper minimum in 1 of 28 (by 7% of its binding). Cells about twice as large moved 10 barriers by 0.05 eV on average (1.5% of their mean, but 45% of the smallest), and their binding energies by up to 7%, though the cases that depend most on the k-mesh weren't among them. In 4 cases VASP, on the same structures, differed by up to 0.02 eV in the barrier (at most 8%) and up to 0.13 eV in the binding energy (29% of that one)."], "members": [{"member": "no defect", "rev-vdW-DF2": 1.16, "RPBE": 0.62}, {"member": "one S vacancy in the upper face", "rev-vdW-DF2": 1.12, "r²SCAN+rVV10": 1.39, "RPBE": 0.66}, {"member": "two S vacancies, one in each face and as close as they can be", "rev-vdW-DF2": 1.53, "r²SCAN+rVV10": 1.86, "RPBE": 1.08}]}]}